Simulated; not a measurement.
{"formula": "ZnBe2Te3", "space_group": "Cc", "property": "electronic permittivity and Born charges", "method": {"name": "HSE06 perturbation theory, with the ions held, on the structure from r²SCAN", "program": "dft", "known_error": "In our tests of HSE06 on 19 crystals without moments, the electronic permittivity was typically 2% from the measured one, and at worst 35% too low."}, "notes": ["The indices and the reflectance, at normal incidence, hold well below the gap and above the vibrations, and the polarisability is by Clausius and Mossotti's relation. A single permittivity is a mean over directions, and the single index and the reflectance follow from the mean electronic permittivity. The principal indices are listed lowest first, and the birefringence is their spread.", "Tensors have x along a and y in the plane of a and b, and a Born tensor is that of the atom at its site's listed position, with a row for each direction of the field. An element's sites are numbered in the structure's order.", "The structure's stability wasn't tested in HSE06.", "The values leave out spin–orbit coupling.", "The remaining notes are on the crystal's structure and ground state.", "The gap in r²SCAN is typically 20 to 30% too narrow, by our tests.", "With spin–orbit coupling a gap in r²SCAN is usually too narrow, so it needn't be nearer the real one than the gap without."], "values": {"electronic_permittivity": 7.01, "refractive_index": 2.65, "principal_refractive_indices": [2.639, 2.649, 2.654], "birefringence": 0.015, "reflectance_below_the_gap": 0.204, "electronic_polarisability_Å3_per_formula_unit": 23.4, "electronic_permittivity_tensor": [[7.01, 0, 0.04], [0, 7.02, 0], [0.04, 0, 7.0]], "born_charges_e": [{"site": "Zn", "mean": 1.93, "tensor": [[1.92, 0, 0.05], [-0.01, 1.96, -0.05], [0.03, 0.06, 1.9]]}, {"site": "Be1", "mean": 1.49, "tensor": [[1.53, 0.08, -0.09], [-0.05, 1.46, -0.02], [-0.08, 0.02, 1.5]]}, {"site": "Be2", "mean": 1.52, "tensor": [[1.49, 0.06, 0.07], [-0.08, 1.52, -0.05], [0.06, 0.08, 1.53]]}, {"site": "Te1", "mean": -1.61, "tensor": [[-1.57, 0.02, 0.06], [0.01, -1.64, 0], [0.04, 0, -1.64]]}, {"site": "Te2", "mean": -1.62, "tensor": [[-1.63, 0.06, -0.05], [0.06, -1.57, -0.02], [-0.02, 0, -1.65]]}, {"site": "Te3", "mean": -1.7, "tensor": [[-1.75, 0.05, -0.03], [0.06, -1.73, -0.04], [-0.03, -0.02, -1.64]]}]}, "structure": {"cell": {"a": 7.108, "b": 12.336, "c": 7.1, "beta": 109.23}, "sites": [["Zn", "4a", 0, 0.0858, 0], ["Be", "4a", 0.0001, 0.4168, 0.0009], ["Be", "4a", 0.0013, 0.2538, 0.5014], ["Te", "4a", 0.1082, 0.4181, 0.3688], ["Te", "4a", 0.1328, 0.26, 0.8704], ["Te", "4a", 0.1368, 0.0931, 0.39]], "relaxed_in": "r²SCAN", "starting_structure": "a calculated one from the Alexandria database"}, "ground_state": {"method": "r²SCAN", "program": "dft", "energy_above_hull_meV_per_atom": 10, "magnetic_order": "none"}, "run_times": {"this_property": ["HSE06 single point (12 atoms, 3×3×3 k-mesh): 25 s on 16 vCPUs (AMD EPYC).", "HSE06 DFPT permittivity and Born charges with their ground state (12 atoms, 3×3×3 k-mesh, 6×6×6 k-mesh for the field's response in a reduced basis, 2×2×2 k-mesh for the exact exchange in that response): 17 min on 32 vCPUs (AMD EPYC).", "Together these used 9.1 vCPU-hours."]}}